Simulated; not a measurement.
{"formula": "CsEuAsS3", "space_group": "P2_1/c", "property": "electric field gradients and quadrupole couplings", "method": {"name": "r²SCAN+rVV10", "program": "dft", "known_error": "In our tests on 74 crystals, none a known magnet or with a U, 83 quadrupole couplings lay typically 10% from the measured ones, but small ones can be far off, and in four salts with nearly degenerate d orbitals Fe's Mössbauer splittings were mostly 1.6 to 3 times too large."}, "notes": ["The gradients are for atoms at rest. Vzz is the tensor's principal value of largest size. A coupling is the size of eQVzz/h, for the isotope's tabulated quadrupole moment Q (Stone, IAEA, INDC(NDS)-0833, 2021). A site's number counts its element's sites in the structure's order.", "Spin–orbit coupling is left out, which can move the gradients at and beside Eu. In our tests it moved some heavy elements' by next to nothing, and Bi's in Bi₂Se₃ by over half.", "We haven't compared a gradient at Eu with measurement, so the known error doesn't cover it.", "The gradients are those of the magnetic state, whose order, uneven filling of the orbitals or slight distortion can give a site a gradient or an asymmetry that the structure's symmetry forbids. Where it makes a site's atoms differ, the largest is given. An NQR line leaves out the hyperfine field of that order, which would split it.", "The remaining notes are on the crystal's structure and ground state.", "r²SCAN can make the volume of a compound of divalent Eu 5% too small.", "r²SCAN puts europium's filled 4f states too high, so the real gap may be much wider than r²SCAN's.", "r²SCAN+rVV10 can choose the wrong magnetic order, or give one to a crystal that really has none."], "caution": "Some of these results are doubtful; see the notes after them.", "values": {"sites": {"Cs": {"Vzz_1e21_V_per_m2": 4.2, "asymmetry": 0.87, "isotope": "133Cs", "quadrupole_coupling_size_MHz": 0.349, "highest_NQR_line_MHz": 0.069}, "Eu": {"Vzz_1e21_V_per_m2": 9.02, "asymmetry": 0.63, "isotope": "151Eu", "quadrupole_coupling_size_MHz": 197, "highest_NQR_line_MHz": 55.4}, "As": {"Vzz_1e21_V_per_m2": -18.7, "asymmetry": 0.19, "Vzz_axis": "at 60° to its shortest bond (to S)", "isotope": "75As", "quadrupole_coupling_size_MHz": 141, "highest_NQR_line_MHz": 70.9}, "S1": {"Vzz_1e21_V_per_m2": 16.6, "asymmetry": 0.04, "isotope": "33S", "quadrupole_coupling_size_MHz": 27.8, "highest_NQR_line_MHz": 13.9}, "S2": {"Vzz_1e21_V_per_m2": 16.7, "asymmetry": 0.04, "isotope": "33S", "quadrupole_coupling_size_MHz": 28.0, "highest_NQR_line_MHz": 14.0}, "S3": {"Vzz_1e21_V_per_m2": 15.1, "asymmetry": 0.15, "isotope": "33S", "quadrupole_coupling_size_MHz": 25.4, "highest_NQR_line_MHz": 12.7}}}, "structure": {"cell": {"a": 9.391, "b": 8.35, "c": 8.78, "beta": 104.39}, "sites": [["Cs", "4e", 0.0907, 0.0735, 0.2234], ["Eu", "4e", 0.4388, 0.7199, 0.464], ["As", "4e", 0.2868, 0.0481, 0.6508], ["S", "4e", 0.1819, 0.6893, 0.0771], ["S", "4e", 0.2657, 0.0805, 0.898], ["S", "4e", 0.4697, 0.0219, 0.2845]], "relaxed_in": "r²SCAN+rVV10", "starting_structure": "a measured one from the Crystallography Open Database"}, "ground_state": {"method": "r²SCAN+rVV10", "program": "dft", "energy_above_hull_meV_per_atom": 12, "magnetic_order": "ferromagnetic", "kind_of_order_is_decided_in_this_method": false}, "notes_on_the_results": {"notes": ["By Löwdin's projections, As's p orbital along the axis of Vzz holds 1.15 electrons, and the two across it 0.84 each on average. These counts move charge from anions to cations, so they compare only between sites with like neighbours, and to about 0.03 electron. In our tests such counts followed large changes of a gradient, but not always those of about 10%.", "Where the asymmetry is near 1, Vzz's sign and axis say little.", "The remaining notes are on the crystal's structure and ground state.", "The magnetic order is undecided, since the lowest states are too close to rank with confidence."]}, "run_times": {"this_property": ["r²SCAN+rVV10 single point with electric field gradients (24 atoms, 60 k-points, spin-polarised): 68 s on 16 vCPUs (AMD EPYC).", "r²SCAN+rVV10 single point (24 atoms, 60 k-points, spin-polarised): 91 s on 16 vCPUs (AMD EPYC).", "Together these used 42 vCPU-minutes."]}}